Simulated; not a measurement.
{"formula": "HgCl2", "space_group": "Pnma", "property": "the formation energy and the cohesive energy", "method": {"name": "the RPA on formation and cohesion, starting from the crystal as relaxed in r²SCAN+rVV10", "program": "VASP 6.6.1", "as_run": ["VASP calculated the energy by the RPA, with exact exchange, on r²SCAN's orbitals, for the structure that r²SCAN+rVV10 relaxed, and moved no atom."], "by_quantity": ["formation energy, cohesive energy: RPA"], "in_general": "Exact exchange plus correlation in the random-phase approximation (RPA), on r²SCAN's orbitals, for the relaxed crystal, its elements and most free atoms, without vibrations. It takes metals and magnets. In our tests it missed 41 measured formation enthalpies by 0.05 eV per atom on average, and r²SCAN by 0.07. Twelve light insulators' cohesive energies were 0.1 to 0.4 eV per atom below the measurements in Goldzak et al. (2022). VASP gives the exchange and correlation energies. In a second check, our DFT code repeats them for the crystal and most elements, but no free atom. Our own scripts combine and extrapolate runs with several cutoffs, k-meshes, boxes and frozen cores.", "caveats": ["The error is judged from the changes with the k-mesh and from tests against a second program. The cohesive energy's error also has an allowance for the free atoms, which is largest, and partly a guess, for an open d shell. Both errors leave out the RPA's own error.", "The RPA's orbitals, r²SCAN's and not PBEsol's, were chosen here partly because they matched measured energies and volumes slightly better, in tests that may have included this crystal."]}, "notes": ["VASP calculated the energy by the RPA, with exact exchange, on r²SCAN's orbitals, for the structure that r²SCAN+rVV10 relaxed, and moved no atom.", "The error is judged from the changes with the k-mesh and from tests against a second program. The cohesive energy's error also has an allowance for the free atoms, which is largest, and partly a guess, for an open d shell. Both errors leave out the RPA's own error. Between two forms of one formula the elements cancel, which usually leaves an error of 0.01 to 0.025 eV per atom. The calculations went as far as 16 k-points for HgCl₂, with reduced cutoffs on the finest mesh."], "values": {"formation_energy_by_the_RPA_in_eV_per_atom": -0.75, "cohesive_energy_by_the_RPA_in_eV_per_atom": 1.66}, "structure": {"cell": {"a": 12.642, "b": 5.863, "c": 4.269}, "sites": [["Hg", "4c", 0.1249, 0.25, 0.0462], ["Cl", "4c", 0.2676, 0.25, 0.3831], ["Cl", "4c", 0.4833, 0.25, 0.7941]], "relaxed_in": "r²SCAN+rVV10", "starting_structure": "a measured one from the Crystallography Open Database"}, "notes_on_the_results": {"notes": ["Formation energy by the RPA: −0.75 ± 0.03 eV per atom, from solid Hg (space group R-3m) and Cl₂ molecules, whose energies were found beforehand. Solid Hg is as r²SCAN+rVV10 relaxed it.", "r²SCAN+rVV10 itself gives a formation energy of −0.845 eV per atom.", "Cohesive energy by the RPA: 1.66 ± 0.06 eV per atom, from free atoms, without zero-point motion. For comparison, it gives 0.40 for solid Hg and 1.16 for Cl₂ molecules, in eV per atom.", "r²SCAN+rVV10 itself gives a cohesive energy of 1.97 eV per atom. On the same structure as the RPA, exact exchange alone gives 0.8 eV per atom."], "on_the_method": {"uncertainty_of_the_calculation": {"formation energy": "0.03 eV per atom", "cohesive energy": "0.06 eV per atom"}}}, "run_times": {"this_calculation": ["Choice of k-meshes: 1 s on 4 vCPUs (Intel Xeon).", "VASP, r²SCAN ground state, 4 runs (12 atoms): from 32 s (4 k-points) to 7.3 min (432 k-points) on 16 vCPUs (AMD EPYC), summing to 9.3 min.", "VASP, RPA@r²SCAN total energy with its ground state (12 atoms, 4 k-points, 400 eV cutoff, all bands, 267 eV response cutoff): 78 min on 32 vCPUs (AMD EPYC).", "VASP, RPA@r²SCAN total energy at reduced cutoffs with its ground state (12 atoms, 4 k-points, 320 eV cutoff, bands to 220 eV, 150 eV response cutoff): 18 min on 16 vCPUs (AMD EPYC).", "VASP, RPA@r²SCAN total energy at reduced cutoffs with its ground state, 2 runs (12 atoms, 320 eV cutoff, bands to 220 eV, 150 eV response cutoff): 18 min (8 k-points) and 59 min (16 k-points) on 32 vCPUs (Intel Xeon).", "Together these used 90 vCPU-hours."]}}